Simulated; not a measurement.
{"material": "amorphous Si₉₀H₁₀ at 2.382 g/cm³", "nominal_atomic_percent": {"H": 10.0, "Si": 90.0}, "how_its_cells_were_made": "Learned potentials (NEPs) cooled 6 melts of about 107 atoms (starting temperature 1900 to 2200 K) at 4.2 to 300 K/ps, at the stated density. Of several coolings of each, the amorphous one of lowest energy was annealed by the learned potential PET-MAD. The amorphous ones were 2 from NEP89 and 4 from the NEP fitted to PBEsol. VASP, in r²SCAN+rVV10 without spin, then relaxed each glass's atoms at 0 K. Springs hindered gas molecules from forming while it was hot. The density is an input. So fast a quench leaves far more dangling bonds than a real film has, and the composition may really crystallise or unmix.", "cell": "Number 5 of 6. One cell's values scatter about the glass's.", "atoms_in_the_cell": {"H": 12, "Si": 99}, "structure": {"method": "A learned potential's quench, last relaxed in r²SCAN+rVV10 by our DFT code.", "cubic_cell_side_angstrom": 12.486, "positions_angstrom": {"H": [[2.25, 10.8, 8.23], [4.37, 7.47, 8.15], [9.79, 6.81, 4.52], [6.8, 8.31, 4.06], [11.75, 1.44, 5.0], [1.58, 7.48, 6.4], [1.9, 7.99, 3.71], [0.42, 11.61, 12.38], [2.01, 9.18, 5.37], [11.35, 5.66, 9.41], [11.43, 6.02, 6.39], [1.24, 6.19, 8.34]], "Si": [[3.4, 8.91, 5.85], [1.61, 2.7, 1.3], [11.35, 12.48, 5.04], [9.86, 9.86, 3.62], [7.55, 9.67, 11.58], [10.3, 0.84, 1.72], [9.32, 9.73, 8.04], [2.22, 1.78, 4.9], [2.52, 9.36, 11.71], [11.19, 11.58, 2.88], [12.13, 6.12, 2.49], [9.3, 0.54, 12.16], [6.65, 3.77, 8.53], [5.39, 11.81, 0.01], [3.21, 2.43, 10.24], [0.16, 9.97, 2.09], [3.29, 3.65, 12.32], [10.06, 11.91, 8.5], [0.97, 3.79, 9.92], [5.16, 3.88, 3.22], [1.72, 6.09, 6.94], [3.22, 1.57, 7.96], [11.81, 2.58, 11.04], [3.73, 6.79, 1.47], [9.21, 2.79, 11.45], [11.8, 2.53, 0.92], [5.88, 8.73, 10.27], [1.74, 7.97, 9.85], [3.51, 9.16, 1.39], [3.69, 11.24, 10.96], [0.82, 10.6, 7.86], [9.13, 4.27, 6.07], [9.23, 6.41, 7.18], [6.37, 0.82, 3.23], [2.19, 11.01, 2.25], [3.26, 5.9, 11.87], [8.65, 1.03, 7.48], [4.62, 10.27, 9.12], [0.47, 10.89, 5.59], [11.19, 9.52, 10.88], [7.28, 2.89, 6.5], [6.87, 3.3, 11.88], [2.28, 0.52, 11.21], [11.6, 9.03, 5.04], [7.34, 9.64, 6.87], [8.93, 4.7, 2.33], [6.51, 7.0, 4.72], [5.68, 2.17, 5.01], [8.76, 1.37, 3.47], [12.43, 4.96, 6.07], [3.84, 2.98, 6.21], [12.42, 3.4, 7.79], [10.81, 8.19, 7.11], [10.42, 7.85, 12.31], [8.8, 6.8, 11.02], [7.24, 8.64, 1.13], [9.93, 6.6, 3.04], [12.1, 4.23, 3.88], [10.65, 11.78, 10.75], [10.16, 2.82, 7.6], [6.11, 6.6, 1.24], [7.97, 10.46, 4.82], [1.76, 3.56, 3.44], [2.51, 0.55, 1.09], [5.59, 10.14, 1.65], [5.58, 5.81, 8.27], [9.03, 12.47, 5.38], [0.1, 0.53, 10.37], [6.03, 11.08, 3.73], [2.3, 11.89, 4.4], [4.82, 0.97, 1.46], [3.88, 5.29, 6.7], [1.1, 1.59, 6.96], [5.71, 2.29, 10.05], [6.88, 5.63, 11.74], [9.85, 5.68, 9.33], [9.4, 8.47, 1.85], [0.41, 10.11, 12.31], [7.04, 7.26, 7.01], [4.26, 11.05, 5.27], [6.18, 11.42, 7.9], [6.88, 5.4, 3.07], [5.14, 6.5, 10.48], [11.89, 6.05, 0.14], [3.34, 5.37, 3.31], [4.83, 0.33, 6.68], [7.41, 11.96, 11.46], [10.3, 4.27, 0.44], [4.2, 6.82, 4.96], [9.82, 3.44, 4.01], [3.38, 8.58, 8.17], [7.11, 0.46, 9.37], [12.27, 8.81, 8.9], [12.28, 0.1, 8.12], [8.88, 3.62, 9.33], [8.15, 8.55, 9.69], [0.45, 8.06, 3.41], [1.15, 5.94, 10.94], [5.21, 3.14, 1.0]]}}, "density": {"method": "It's an input.", "g_per_cm3": 2.38}, "pressure": {"method": "The static pressure at that density, in r²SCAN+rVV10 by our DFT code.", "known_error": "It was within 1.5 GPa of VASP's in 19 films. It depends on the quench, and isn't a prediction of a deposited film's stress.", "gpa": 3.7}, "thermal_conductivity": {"method": "Calculated by the harmonic theory of Allen and Feldman, in r²SCAN+rVV10 without spin, by our plane-wave PAW DFT code. That relaxed the cell's atoms again at its volume, to 0.003 eV/Å, and found its force constants by perturbation theory, at 500 eV and the k-point (¼, ¼, ¼). They were interpolated to 4×4×4 wavevectors. The long-ranged forces of the Born charges are left out in this cell, where the filled and empty levels at that k-point, which may be a defect's, lie within 0.5 eV, and the levels there are smeared by 0.05 eV. A mode's diffusivity sums its couplings to the others by the heat flux, and we gave that sum's delta function a Gaussian's standard deviation of 1.1 meV, which is four spacings of the lower half of the modes. The modes have Bose–Einstein statistics, and the structure is frozen at every temperature. Anharmonicity, the long free paths of sound waves, any electrons' heat and a film's interfaces are left out.", "known_error": "It failed its check, and can read far too low. For 17 films of silicon nitride, silicon and carbon at room temperature, it gave a median 0.7 of the measured value, and 0.4 to 1.0 for eight in ten. It told them apart no better than one constant does. Hydrogenated silicon came out at a third of the measured value, and a bulk diamond-like carbon at under a tenth. Three carbon films read 0.8 to 1.5 at room temperature, and 0.4 to 0.9 at 100 K.", "cautions": ["Some of these results are doubtful; see the notes after them."], "at_300_k_w_per_m_k": 0.698, "along_x_y_and_z_at_300_k_w_per_m_k": [0.632, 0.729, 0.735], "by_temperature_w_per_m_k": {"100 K": 0.429, "150 K": 0.554, "200 K": 0.627, "250 K": 0.671, "300 K": 0.698, "400 K": 0.729, "500 K": 0.745, "600 K": 0.754}, "notes_on_the_results": {"cautions": ["In this cell, halving or doubling the Gaussian changes the value at 300 K by 12%.", "In this cell, halving or doubling the Gaussian changes the value at 100 K by 19%."]}}, "run_times": ["r²SCAN+rVV10 relaxation, perturbation theory and Allen–Feldman sums in our DFT code (111 atoms): 1,535 s on 16 vCPUs (AMD EPYC)."]}